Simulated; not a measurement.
{"formula": "Os", "space_group": "P6_3/mmc", "property": "surface energy and work function", "of": {"face": "(1 0 -1 1)", "termination": "Os, with Os at 0.35 Å beneath it as cut"}, "method": {"name": "r²SCAN on a slab", "program": "dft", "known_error": "In our r²SCAN tests, work functions were 0.2 eV too low on average and up to 0.7 (37 faces of 16 crystals), and five elements' mean surface energies within 21% of measurement; compounds' are untested."}, "notes": ["The surface stress is rough: in our test on one face of a metal, it went from 0.8 to 1.9 N/m with the mesh and the thickness.", "The cut breaks 51.9 Os–Os (2.68 to 2.74 Å) bonds per nm², for the two new faces together.", "The slab is bare and stoichiometric. A learned potential (PET-OMat) chose its cut and starting positions, from which r²SCAN relaxed it. A reconstruction may have been missed, and no other thickness was tried.", "The values leave out spin–orbit coupling."], "values": {"surface_energy_J_per_m2": 3.74, "work_function_eV": 5.29, "tensile_surface_stress_averaged_over_directions_N_per_m": 4.0, "outer_atoms_move_out_from_slab_middle_A": {"Os": -0.11}}, "measured": ["The measured work function is 4.83 eV, an effective value over randomly oriented grains, by thermionic emission, on a polycrystal (Wilson, Journal of Applied Physics, 1966).", "A measured value depends on the face, and on how clean and flat the surface was.", "Measured on Os (P63/mmc): work function 6 eV (polycrystal, Richardson value with fitted prefactor, thermionic emission).", "Measured on Os (P63/mmc): work function 5.93 eV (Richardson value, thermionic emission).", "Measured on Os (P63/mmc): work function 5.9 eV."], "structure": {"cell": {"a": 2.738, "c": 4.316}, "sites": [["Os", "2c", "1/3", "2/3", 0.25]], "relaxed_in": "r²SCAN", "starting_structure": "a measured one from the Crystallography Open Database", "slab": {"atoms": 16, "thickness_A": 16.6, "surface_cell": {"a": 2.74, "b": 5.11, "gamma": 74.5}}}, "ground_state": {"method": "r²SCAN", "program": "dft", "energy_above_hull_meV_per_atom": 0, "magnetic_order": "none"}, "run_times": {"this_property": ["The learned potential PET-OMat, first guess at the structure, which DFT may not use (2 atoms): 10 s on 4 vCPUs (AMD EPYC).", "The learned potential PET-OMat, screening and relaxations of candidate slabs, 3 runs (at most 112 atoms): from 19 s (1 face) to 48 s (12 faces) on 16 vCPUs (AMD EPYC), summing to 89 s.", "r²SCAN relaxation in a fixed cell (8 atoms, 196 k-points, cell with vacuum, 6 steps): 16 s on 4 vCPUs (AMD EPYC).", "r²SCAN relaxation in a fixed cell, 2 runs (cell with vacuum): 21 s (14 atoms, 126 k-points, 5 steps) and 33 s (16 atoms, 112 k-points, 7 steps) on 16 vCPUs (AMD EPYC).", "r²SCAN single point, 4 runs: from 10 s (2 atoms, 6,400 k-points) to 45 s (2 atoms, 7,040 k-points) on 4 vCPUs (AMD EPYC), summing to 94 s.", "r²SCAN single point, 2 runs (cell with vacuum): 20 s (14 atoms, 260 k-points) and 36 s (16 atoms, 220 k-points) on 16 vCPUs (AMD EPYC).", "Together these used 61 vCPU-minutes.", "These runs were for 3 cuts of its faces together."]}}